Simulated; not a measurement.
{"formula": "Zr0.741Te0.259Se2", "space_group": "P-3m1", "property": "random alloy", "of": {"alloy": "Zr1-xTexSe2", "x": 0.259}, "method": {"name": "r²SCAN+rVV10 on a special quasirandom cell of 81 atoms, at 0 K and without the entropy of mixing; the gap is HSE06's without spin–orbit coupling, self-consistent on one k-point, plus what a dense mesh adds in the end members, and with degenerate band edges averaged", "program": "The DFT code, and icet 4.0 for the arrangement", "known_error": "In our tests on 150 semiconductors to which it gave 1 to 4 eV, HSE06 missed the measured gap by 0.3 eV on average, and was up to about 1 eV too narrow in ionic ones; in 15 alloys, mostly of tetrahedral semiconductors, its bowing was 0.2 eV off on average."}, "notes": ["A point with no name holds a band edge of an end member, and in the alloy may lie on a valley's slope.", "The distances are means over each shared site's 6 nearest atoms.", "Coordinates of k are in the reciprocal axes of the conventional cell."], "structure": {"cell": {"a": 3.844, "c": 6.162}, "sites": [[{"Zr": 0.741, "Te": 0.259}, "1a", 0, 0, 0], ["Se", "2d", "1/3", "2/3", 0.2548]], "relaxed_in": "r²SCAN+rVV10", "starting_structure": "one between the relaxed ZrSe2 and TeSe2, both begun in the structure of ZrSe2, which is a calculated one from the Materials Project"}, "values": {"band_gap_eV": 1.44, "band_gap_with_spin_orbit_eV": null, "gap_type": "indirect", "valence_top_at": "near k = (0, 0.09, 0.01)", "conduction_bottom_at": "L", "least_direct_gap_eV": 2.01, "gaps_to_the_conduction_edge_at_other_points_eV": {"near k = (0, 0.19, 0.09)": 2.03, "near k = (0.07, 0, 0.36)": 2.03, "near k = (0.18, 0, 0.2)": 2.05, "A": 2.06}, "bowing_at_this_x_eV": 0.22, "end_members_gaps_in_this_structure_eV": {"ZrSe2": 0.96, "TeSe2": 0.33}, "mixing_energy_meV_per_atom": 10.1, "interaction_parameter_eV_per_shared_site": 0.158, "formation_energy_eV_per_atom": -1.153, "density_g_per_cm3": 5.44, "volume_Å3_per_atom": 26.29, "volume_above_vegards_law_percent": 0.8, "mean_nearest_neighbour_distances_Å": {"Zr–Se": 2.7, "Te–Se": 2.77}}, "ground_state": {"method": "r²SCAN+rVV10", "program": "dft", "energy_above_hull_meV_per_atom": 55}, "notes_on_the_results": {"notes": ["The gap with spin–orbit coupling has no value, since an end member's gap in r²SCAN+rVV10 is too narrow for the coupling's change to be told. Taken as it stands, the coupling's change of −0.05 eV would give 1.39 eV.", "The bowing is of the gap from near k = (0, 0.09, 0.01) to L, which is 0.98 eV in ZrSe2 and 2.92 in TeSe2.", "Among measured and predicted phases the hull is of ZrSe3 (P2_1/m), ZrSe2 (P-3m1) and Te, and lies 45 meV per atom below the end members in this structure, from which the mixing energy is taken.", "The structure is the supercell's average, in ZrSe2's symmetry, and the atoms lie up to 0.13 Å from its sites. A learned potential took the relaxation's first steps, and DFT finished it.", "The formation energy is relative to trigonal Te, ω-Zr (lower in r²SCAN+rVV10 than its usual form) and trigonal Se."]}, "run_times": {"this_property": ["r²SCAN+rVV10 single point, 2 runs (3 atoms): 4 s (144 k-points, spin-polarised) and 4 s (576 k-points) on 4 vCPUs (Intel Xeon).", "r²SCAN+rVV10 relaxation, 2 runs (3 atoms): 7 s (576 k-points, 2 steps) and 8 s (288 k-points, 7 steps) on 4 vCPUs (Intel Xeon).", "r²SCAN+rVV10 single point with band energies, 3 runs (3 atoms, 320 k-points): from 3 s (bands at 12 k-points) to 7 s (bands at 190 k-points) on 4 vCPUs (Intel Xeon), summing to 14 s.", "The learned potential PET-MAD, first guess at the structure, which DFT may not use (3 atoms): 13 s on 4 vCPUs (AMD EPYC).", "r²SCAN+rVV10 single point, 4 runs (3 atoms): from 9 s (196 k-points, spin-polarised) to 12 s (216 k-points) on 4 vCPUs (Intel Xeon), summing to 42 s.", "r²SCAN+rVV10 relaxation, 4 runs (3 atoms): from 5 s (144 k-points, 4 steps) to 18 s (243 k-points, 7 steps) on 4 vCPUs, summing to 47 s.", "r²SCAN+rVV10 relaxation (81 atoms, 2×2×2 k-mesh, 7 steps): 4.9 min on 16 vCPUs (Intel Xeon).", "r²SCAN+rVV10 single point with band energies, 5 runs (3 atoms): from 5 s (320 k-points, bands at 3 k-points) to 9 s (320 k-points, bands at 190 k-points) on 4 vCPUs, summing to 35 s.", "r²SCAN+rVV10 single point with band energies (81 atoms, 1 k-point, bands at 17 k-points): 4.6 min on 16 vCPUs (Intel Xeon).", "The learned potential PET-MAD, relaxations of the shaken end members, with the choice of their supercell (81 atoms): 71 s on 4 vCPUs (AMD EPYC).", "HSE06 single point with band energies, 4 runs (3 atoms, bands at 8 k-points): from 13 s (27 k-points) to 33 s (240 k-points) on 16 vCPUs (Intel Xeon), summing to 87 s.", "icet and the learned potential PET-MAD, search for a special quasirandom structure, and its relaxation to start DFT from (81 atoms): 35 s on 4 vCPUs (Intel Xeon).", "r²SCAN+rVV10+SOC single point with band energies, 2 runs (3 atoms, 27 k-points, bands at 8 k-points): 12 to 13 s each on 4 vCPUs (Intel Xeon).", "HSE06 single point with unfolded bands (81 atoms, 1 k-point, bands at 7 k-points): 86 min on 32 vCPUs (Intel Xeon).", "Together these used 49 vCPU-hours.", "Its runs, timed or not, include those on its pure end members."]}}